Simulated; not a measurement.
{"formula": "Ba2Pd3Au", "space_group": "R-3m", "property": "Bader charges", "method": {"name": "r²SCAN, with Bader's analysis of the density", "program": "our DFT code", "known_error": "In our tests on over 100 crystals, our DFT code's and VASP's mean charges of an element differed by 0.01 e in the median, and by about 0.3 e at most, in perchlorates, where our DFT code's match a calculation with all the electrons."}, "notes": ["A Bader charge is not an oxidation state: in a salt it's usually smaller, and in an alloy it also counts how the atoms share the space.", "Our own script averages the atoms' charges, and gives any maximum of the density on a bond between two like atoms of a non-metal or metalloid to those atoms.", "Electrons between the atoms, as in an electride, count as an atom's unless the density has a maximum there.", "The values leave out spin–orbit coupling."], "structure": {"cell": {"a": 5.794, "c": 13.774}, "sites": [["Ba", "6c", 0, 0, 0.3745], ["Pd", "9d", 0.5, 0, 0.5], ["Au", "3a", 0, 0, 0]], "relaxed_in": "r²SCAN", "starting_structure": "a calculated one from the Alexandria database"}, "values": {"mean_charges_e": {"Ba": 1.18, "Pd": -0.55, "Au": -0.71}, "mean_basin_volumes_Å3": {"Ba": 23.5, "Pd": 21.1, "Au": 23.2}}, "ground_state": {"method": "r²SCAN", "program": "our DFT code", "energy_above_hull_meV_per_atom": 40, "magnetic_order": "none"}, "run_times": {"this_property": ["Our DFT code, r²SCAN single point with Bader charges (6 atoms, 9×9×9 k-mesh): 17 s on 4 vCPUs (AMD EPYC)."]}}